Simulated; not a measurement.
{"formula": "Sr2CePaO6", "space_group": "P2_1/c", "property": "Bader charges", "method": {"name": "r²SCAN, with Bader's analysis of the density", "program": "our DFT code", "known_error": "In our tests on over 100 crystals, our DFT code's and VASP's mean charges of an element differed by 0.01 e in the median, and by about 0.3 e at most, in perchlorates, where our DFT code's match a calculation with all the electrons."}, "notes": ["A Bader charge is not an oxidation state: in a salt it's usually smaller, and in an alloy it also counts how the atoms share the space.", "Our own script averages the atoms' charges, and gives any maximum of the density on a bond between two like atoms of a non-metal or metalloid to those atoms.", "The values leave out spin–orbit coupling.", "The remaining notes are on the crystal's structure and ground state.", "Few compounds of Pa have been made, so a missing competing phase is likelier than usual.", "r²SCAN leaves the 4f electron of trivalent Ce at the Fermi level, which can make an insulator a metal. A partly filled 4f shell has several states in r²SCAN, and a calculation can end in one that is up to 0.1 eV per atom above the lowest.", "Beside the open 4f shell of trivalent Ce, Eu or Yb, the gap in r²SCAN usually opens at the 4f levels, and was 4 to 8 times too narrow in our tests on five oxides.", "r²SCAN can choose the wrong magnetic order, or give one to a crystal that really has none."], "caution": "The crystal's structure or ground state is in some doubt; see the notes after the results.", "structure": {"cell": {"a": 6.049, "b": 6.233, "c": 10.566, "beta": 124.81}, "sites": [["Sr", "4e", 0.2334, 0.048, 0.7474], ["Ce", "2a", 0, 0, 0], ["Pa", "2d", 0.5, 0, 0.5], ["O", "4e", 0.1526, 0.1881, 0.4436], ["O", "4e", 0.2456, 0.7126, 0.4326], ["O", "4e", 0.3772, 0.0529, 0.2625]], "relaxed_in": "r²SCAN", "starting_structure": "a calculated one from the Alexandria database"}, "values": {"mean_charges_e": {"Sr": 1.61, "Ce": 2.09, "Pa": 2.89, "O": -1.37}, "mean_basin_volumes_Å3": {"Sr": 17.4, "Ce": 17.9, "Pa": 15.7, "O": 15.9}}, "ground_state": {"method": "r²SCAN", "program": "our DFT code", "energy_above_hull_meV_per_atom": 0, "magnetic_order": "ferromagnetic", "kind_of_order_is_decided_in_this_method": false}, "notes_on_the_results": {"notes": ["The remaining notes are on the crystal's structure and ground state.", "The magnetic order is undecided, since the lowest states are too close to rank with confidence."]}, "run_times": {"this_property": ["Our DFT code, r²SCAN single point with Bader charges (20 atoms, 120 k-points, spin-polarised): 1.7 min on 16 vCPUs (Intel Xeon)."]}}